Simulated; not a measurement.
{"formula": "K3EuV2O8", "space_group": "P2_1/m", "property": "relaxed structure and formation energy", "method": {"name": "r²SCAN", "program": "dft", "known_error": "On oxides and halides in our tests, it missed measured formation enthalpies by 0.07 eV per atom and volumes by 1% on average. Its competing phases and elements may have used any of our builds. Put on one zero, their energies agreed within 0.13 meV per atom in nine of ten, but about one magnetic run in fifty ended in another state."}, "notes": ["The hull is built from a list of measured and predicted phases of these elements, in the same method. Most of those were relaxed by a learned potential and then loosely by DFT, which in a few left the potential's cell as it was.", "In our tests the cohesive energies of 22 transition metals missed by 0.4 eV per atom on average, and a compound carries its elements' errors in proportion.", "A label such as K1 counts that element's sites, in the structure's order.", "The formation energy is relative to bcc K, distorted bcc Eu (antiferromagnetic in r²SCAN), bcc V and O₂ molecules.", "r²SCAN puts Eu's filled 4f levels too high, which narrows the gap of a compound of divalent Eu or closes it, and its volume can be 5% too small. It also binds trivalent Eu too weakly, by about 0.6 eV for each Eu atom beyond its usual error, in our test against measurement.", "Beside the open 4f shell of trivalent Ce, Eu or Yb, the gap in r²SCAN usually opens at the 4f levels, and was 4 to 8 times too narrow in our tests on five oxides.", "r²SCAN can choose the wrong magnetic order, or give one to a crystal that really has none."], "caution": "Some of these results are doubtful; see the notes after them.", "structure": {"cell": {"a": 7.498, "b": 5.94, "c": 9.831, "beta": 90.68}, "sites": [["K", "2e", 0.0027, 0.25, 0.192], ["K", "2e", 0.313, 0.25, 0.9198], ["K", "2e", 0.8638, 0.25, 0.5825], ["Eu", "2e", 0.5082, 0.25, 0.2874], ["V", "2e", 0.312, 0.25, 0.5753], ["V", "2e", 0.7405, 0.25, 0.9097], ["O", "2e", 0.2031, 0.25, 0.4222], ["O", "2e", 0.5296, 0.25, 0.5327], ["O", "2e", 0.6669, 0.25, 0.0747], ["O", "2e", 0.9635, 0.25, 0.9071], ["O", "4f", 0.2607, 0.0138, 0.6684], ["O", "4f", 0.3375, 0.5128, 0.1725]], "relaxed_in": "r²SCAN", "before_relaxation": {"source": "a calculated one from the Materials Project", "space_group": "P2_1/m", "cell": {"a": 7.664, "b": 6.063, "c": 10.05, "beta": 91.14}, "sites": [["K", "2e", 0.0036, 0.25, 0.1927], ["K", "2e", 0.3102, 0.25, 0.9182], ["K", "2e", 0.8597, 0.25, 0.5809], ["Eu", "2e", 0.5136, 0.25, 0.2835], ["V", "2e", 0.3117, 0.25, 0.5727], ["V", "2e", 0.7403, 0.25, 0.9096], ["O", "2e", 0.1956, 0.25, 0.4232], ["O", "2e", 0.5278, 0.25, 0.5287], ["O", "2e", 0.6713, 0.25, 0.0751], ["O", "2e", 0.9633, 0.25, 0.9057], ["O", "4f", 0.262, 0.0147, 0.6672], ["O", "4f", 0.339, 0.512, 0.1705]]}}, "values": {"formation_energy_eV_per_atom": -2.677, "energy_above_hull_meV_per_atom": 0, "cohesive_energy_eV_per_atom": 5.31, "band_gap_eV": 0.63, "gap_is_direct": false, "least_direct_gap_eV": 0.65, "density_g_per_cm3": 3.79, "volume_Å3_per_atom": 15.64, "magnetic_order": "ferromagnetic", "kind_of_order_is_decided_in_this_method": false, "net_moment_μB_per_formula_unit": 6.0, "dimensions_of_bonding": 3, "is_polar": false, "nearest_neighbours_Å": {"V–O": 1.67, "Eu–O": 2.31, "K–O": 2.55}, "neighbours": {"K1": "9 O at 2.70 to 3.14 Å", "K2": "10 O at 2.62 to 3.12 Å", "K3": "11 O (1 at 2.55 and 10 at 3.01 to 3.39 Å) and 2 V at 3.36 Å", "Eu": "7 O at 2.31 to 2.66 Å [2 more O at 3.47 Å]", "V1 and V2": "4 O at 1.67 to 1.72 Å [VO₄ tetrahedron, angles 104 to 111°]", "O1 and O3": "1 V at 1.70 to 1.72 Å, 1 Eu at 2.42 to 2.66 Å and 4 K at 2.70 to 3.04 Å", "O2": "1 V at 1.69 Å, 1 Eu at 2.41 Å and 1 K at 2.55 Å", "O4": "1 V at 1.67 Å and 5 K at 2.62 to 3.27 Å", "O5 and O6": "1 V at 1.72 Å, 1 Eu at 2.31 to 2.37 Å and 4 K at 2.87 to 3.39 Å"}, "shortest_distances_of_other_pairs_Å": {"Eu–V": 3.21, "K–V": 3.21, "K–K": 3.57, "K–Eu": 3.83}, "lowest_mixture_of_other_formulas": [{"formula": "K4V2O7", "space_group": "C2/m", "share_of_atoms": 0.696, "formation_energy_eV_per_atom": -2.468, "structure_is_from": "the Materials Project"}, {"formula": "EuVO4", "space_group": "I4_1/amd", "share_of_atoms": 0.214, "formation_energy_eV_per_atom": -2.981, "structure_is_from": "the Materials Project"}, {"formula": "Eu2O3", "space_group": "Ia-3", "share_of_atoms": 0.089, "formation_energy_eV_per_atom": -3.137}], "energy_above_that_mixture_meV_per_atom": -39}, "measured": ["Measured: volume 15.62 Å³/atom (diffraction)."], "notes_on_the_results": {"notes": ["DFT reaches this structure both by itself and after a learned potential has taken the relaxation's first steps. No distortion of lower symmetry was looked for, except any that an order of spins or orbitals brings, so the crystal may be unstable against one.", "The lowest orders that were compared lie within 1 meV per magnetic atom of each other, so in this method the crystal would order only below about 10 K, if at all, unless other pairs of spins couple more strongly.", "Through its 7 O, Eu shares an edge with 1 V, and corners with 5 V. Through its 4 O, V1 shares an edge with 1 Eu, and corners with 2 Eu. Through its 4 O, V2 shares corners with 3 Eu. That count leaves out K.", "Learned potentials relaxed some other structures of this formula and put them higher, and DFT didn't calculate them, so one may still be lower. The nearest is in space group P-3m1, and is estimated to lie about 20 meV per atom higher.", "The relaxed crystal is itself among the listed phases, one from the Materials Project, and the Materials Project or the COD lists a sample in its space group.", "Its Eu has a moment of about 6 μB, which marks it as trivalent, or nearly so. The real trivalent ion has no moment in its ground state, since its orbital moment, which is left out here, cancels its spin. r²SCAN also puts its one empty majority-spin 4f level at or just above the Fermi level, which closes any real gap or makes it far too narrow.", "The magnetic order is undecided, since the lowest states are too close to rank with confidence.", "The gap depends on the order: in r²SCAN and on the same k-points, another state, with opposed spins and no net moment, has a gap that is 0.09 eV wider.", "The band gap is indirect, from the zone-boundary point k = (0.5, 0, 0) to Γ. Both edges of the gap belong to the majority spin. The least direct gap within one spin lies at a point near k = (0.3, 0, 0.17). Here k is in the reciprocal axes of the conventional cell."]}, "run_times": {"relaxation_and_ground_state": ["The learned potential PET-OMat, first guess at the structure, which DFT may not use (28 atoms): 15 s on 4 vCPUs (AMD EPYC).", "r²SCAN single point, 19 runs (spin-polarised): from 12 s (28 atoms, 32 k-points, light settings) to 49 s (28 atoms, 90 k-points) on 16 vCPUs (AMD EPYC), summing to 8.4 min.", "r²SCAN relaxation, 2 runs (28 atoms, spin-polarised): 31 s (24 k-points, 6 steps) and 63 s (48 k-points, 9 steps) on 16 vCPUs (AMD EPYC).", "r²SCAN single point with band energies, 2 runs (28 atoms, 90 k-points, spin-polarised): 38 s (bands at 32 k-points) and 63 s (bands at 119 k-points) on 16 vCPUs (AMD EPYC).", "Together these used 3.1 vCPU-hours."]}}